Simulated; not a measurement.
{"formula": "C12H32N2O9", "space_group": "C2", "property": "relaxed structure and formation energy", "method": {"name": "r²SCAN+rVV10", "program": "dft", "known_error": "On molecular and organic crystals with hydrogen in our tests, none with a Hubbard U, it put 14 formation energies 0.1 eV per atom below their measured enthalpies, and made volumes 5% too small, on average. Its competing phases and elements may have used any of our builds. Put on one zero, their energies agreed within 0.13 meV per atom in nine of ten, but about one magnetic run in fifty ended in another state."}, "notes": ["The hull is built from a list of measured and predicted phases of these elements, in the same method. Most of those were relaxed by a learned potential and then loosely by DFT, which in a few left the potential's cell as it was.", "The formation energy leaves out zero-point energy, which matters with so much hydrogen, and in our tests those of compounds rich in N–H bonds lay 0.06 to 0.19 eV per atom below their measured enthalpies.", "The cohesive energy is relative to free atoms, and not to free molecules.", "An organic compound can lie far above the hull and still keep, since its bonds change only over high barriers.", "The groups are judged by their atoms' distances, and leave out bonds to metals.", "A label such as C1 counts that element's sites, in the structure's order.", "The formation energy is relative to graphite, H₂ molecules, O₂ molecules and N₂ molecules.", "Our list of phases has no other structure of this formula, so none was compared.", "In a crystal of molecules, the gap in r²SCAN+rVV10 was typically 35 to 45% narrower than by G₀W₀ in our tests."], "structure": {"cell": {"a": 10.014, "b": 7.235, "c": 11.828, "beta": 92.53}, "sites": [["C", "4c", 0.0771, 0, 0.3308], ["C", "4c", 0.1068, 0.5224, 0.8462], ["C", "4c", 0.1836, 0.4337, 0.497], ["C", "4c", 0.186, 0.3873, 0.6227], ["C", "4c", 0.2248, 0.018, 0.3056], ["C", "4c", 0.2459, 0.9981, 0.1783], ["H", "4c", 0.0152, 0.0888, 0.2751], ["H", "4c", 0.0389, 0.1365, 0.9469], ["H", "4c", 0.0421, 0.8576, 0.3202], ["H", "4c", 0.0602, 0.0406, 0.4178], ["H", "4c", 0.0837, 0.3945, 0.6514], ["H", "4c", 0.1001, 0.7871, 0.1438], ["H", "4c", 0.109, 0.4158, 0.0992], ["H", "4c", 0.1179, 0.3404, 0.4482], ["H", "4c", 0.1466, 0.5743, 0.4824], ["H", "4c", 0.159, 0.8558, 0.8197], ["H", "4c", 0.1881, 0.1038, 0.1323], ["H", "4c", 0.2116, 0.8216, 0.0455], ["H", "4c", 0.2175, 0.9245, 0.5381], ["H", "4c", 0.2189, 0.2441, 0.6364], ["H", "4c", 0.2437, 0.66, 0.6749], ["H", "4c", 0.2561, 0.7091, 0.1636], ["O", "2a", 0, 0.052, 0], ["O", "4c", 0.0409, 0.3805, 0.8692], ["O", "4c", 0.0608, 0.684, 0.8375], ["O", "4c", 0.2035, 0.4366, 0.0758], ["O", "4c", 0.2252, 0.9596, 0.8155], ["N", "4c", 0.1996, 0.8178, 0.1315]], "relaxed_in": "r²SCAN+rVV10", "before_relaxation": {"source": "a measured one from the Crystallography Open Database", "space_group": "C2", "cell": {"a": 10.073, "b": 7.394, "c": 12.194, "beta": 91.84}, "sites": [["C", "4c", 0.0753, 0, 0.3285], ["C", "4c", 0.1068, 0.5213, 0.8445], ["C", "4c", 0.1891, 0.4244, 0.5049], ["C", "4c", 0.1909, 0.3805, 0.6276], ["C", "4c", 0.2235, 0.0137, 0.3042], ["C", "4c", 0.2453, 0.9979, 0.1795], ["H", "4c", 0.0246, 0.0815, 0.2796], ["H", "4c", 0.042, 0.1279, 0.955], ["H", "4c", 0.045, 0.8754, 0.3165], ["H", "4c", 0.0617, 0.0343, 0.4049], ["H", "4c", 0.0988, 0.3835, 0.6536], ["H", "4c", 0.117, 0.7979, 0.1521], ["H", "4c", 0.125, 0.4209, 0.097], ["H", "4c", 0.1314, 0.3382, 0.4652], ["H", "4c", 0.1552, 0.5474, 0.4931], ["H", "4c", 0.168, 0.8749, 0.823], ["H", "4c", 0.1945, 0.097, 0.1414], ["H", "4c", 0.2078, 0.8279, 0.0569], ["H", "4c", 0.2206, 0.9158, 0.5221], ["H", "4c", 0.2257, 0.2565, 0.639], ["H", "4c", 0.2474, 0.638, 0.6735], ["H", "4c", 0.249, 0.7299, 0.1587], ["O", "2a", 0, 0.0498, 0], ["O", "4c", 0.0419, 0.3826, 0.8691], ["O", "4c", 0.0614, 0.6794, 0.8343], ["O", "4c", 0.2049, 0.4369, 0.074], ["O", "4c", 0.2222, 0.9618, 0.8201], ["N", "4c", 0.1988, 0.8205, 0.1326]]}}, "values": {"formation_energy_eV_per_atom": -0.446, "energy_above_hull_meV_per_atom": 180, "cohesive_energy_eV_per_atom": 4.13, "band_gap_eV": 5.26, "gap_is_direct": false, "least_direct_gap_eV": 5.41, "density_g_per_cm3": 1.35, "volume_Å3_per_atom": 7.78, "magnetic_order": "none", "covalent_groups_of_non_metals_per_formula_unit": {"C6H13NO2": 2, "H2O": 1, "H2O2": 2}, "dimensions_of_bonding": 0, "is_polar": true, "nearest_neighbours_Å": {"H–O": 0.97, "H–N": 1.03, "C–H": 1.09, "C–O": 1.26}, "neighbours": {"C1 and C3": "3 H at 1.09 Å and 1 C at 1.52 to 1.53 Å", "C2": "2 O at 1.26 Å (126° apart) and 1 C at 1.53 Å", "C4": "2 H at 1.09 and 1.10 Å (106° apart) and 2 C at 1.52 and 1.53 Å (C–C–C 113°)", "C5": "1 H at 1.10 Å and 3 C (2 at 1.53 and 1 at 1.54 Å)", "C6": "1 H at 1.09 Å, 1 N at 1.48 Å and 2 C at 1.53 and 1.54 Å", "H1, H3, H4, H5, H8, H9, H11, H13, H14 and H15": "1 C at 1.09 to 1.10 Å", "H2": "1 O at 0.97 Å, facing 1 O at 1.99 Å (O–H···O 150°)", "H6, H12 and H16": "1 N at 1.03 to 1.04 Å, facing 1 O at 1.80 to 1.89 Å (N–H···O 147 to 168°)", "H7 and H10": "1 O at 1.00 to 1.01 Å, facing 1 O at 1.58 to 1.60 Å (O–H···O 174 to 178°)", "O1": "2 H at 0.97 Å (102° apart)", "O2 and O3": "1 C at 1.26 Å", "O4 and O5": "1 H at 1.00 to 1.01 Å and 1 O at 1.45 Å", "N": "3 H (2 at 1.03 and 1 at 1.04 Å) and 1 C at 1.48 Å"}, "lowest_mixture_of_other_formulas": [{"formula": "H2O", "space_group": "R-3", "share_of_atoms": 0.382, "formation_energy_eV_per_atom": -1.067, "structure_is_from": "the Materials Project"}, {"formula": "NH3·H2O", "space_group": "Pbca", "share_of_atoms": 0.255, "formation_energy_eV_per_atom": -0.675}, {"formula": "CH4", "space_group": "I-43m", "share_of_atoms": 0.182, "formation_energy_eV_per_atom": -0.258, "structure_is_from": "the Materials Project"}, {"formula": "C", "share_of_atoms": 0.182}], "energy_above_that_mixture_meV_per_atom": 180}, "measured": ["Measured at 120 K: a = 10.073 Å, b = 7.394 Å, c = 12.194 Å and β = 91.84° (Prikhodchenko et al., CrystEngComm, 2011; COD 7205609). The relaxed volume is 5.7% smaller. In the measured cell, the relaxed fractional coordinates put every atom but H within 0.13 Å of its measured place, and every H within 0.25 Å. A measured place of H is often rough, above all where it was found with X-rays, which hardly see H and put it too near the atom that it is bonded to.", "Measured: volume 8.25 Å³/atom (120 K, diffraction)."], "notes_on_the_results": {"notes": ["DFT reaches this structure both by itself and after a learned potential has taken the relaxation's first steps. No distortion of lower symmetry was looked for, except any that an order of spins or orbitals brings, so the crystal may be unstable against one.", "Its volume ends 6% smaller than in the measured structure from which it began. The calculation leaves out thermal and zero-point expansion.", "The strongest bonds, judged by their lengths, form separate C₆H₁₃O₂N, H₂O₂ and H₂O groups, and the shortest contact between those is H–O at 1.58 Å. Between atoms other than H it is O–O at 2.59 Å.", "The relaxed crystal is itself among the listed phases, and the Materials Project or the COD lists a sample in its space group.", "No moments survive from a start with parallel spins.", "The band gap is indirect, from the zone-boundary point k = (1, 0, 0) to the zone-boundary point k = (0, 0, 0.5). The least direct gap lies at a point near k = (0, 0.33, 0.5). Here k is in the reciprocal axes of the conventional cell."]}, "run_times": {"relaxation_and_ground_state": ["The learned potential PET-MAD, first guess at the structure, which DFT may not use (55 atoms): 47 s on 4 vCPUs (AMD EPYC).", "r²SCAN+rVV10 single point, 2 runs (55 atoms, spin-polarised): 12 s (24 k-points) and 12 s (18 k-points) on 16 vCPUs (AMD EPYC).", "r²SCAN+rVV10 relaxation, 4 runs (55 atoms): from 14 s (16 k-points, 10 steps) to 27 s (24 k-points, 12 steps) on 16 vCPUs (AMD EPYC), summing to 80 s.", "r²SCAN+rVV10 single point with band energies, 2 runs (55 atoms, 24 k-points): 16 s (bands at 25 k-points) and 18 s (bands at 43 k-points) on 16 vCPUs (AMD EPYC).", "Together these used 40 vCPU-minutes."]}}